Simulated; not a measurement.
{"step": "Al(CH3CH(CH2)CH3)2Br* → Al(CH3CH(CH2)CH3)Br* + CH3CH(CH2)CH3*", "abbreviations": {"CH3CH(CH2)CH3": "isobutyl, C4H9"}, "face": "D0₂₃-ZrAl₃(110)", "about": "Part of a network of reactions for the thermal atomic layer deposition of ZrAl3 on itself. The slab was cut from the crystal at rev-vdW-DF2's lattice (a = 4.007, c = 17.296 Å), and is 8.6 Å thick, with its lowest 57% of atoms held and Al outermost. In rev-vdW-DF2 it had the lowest surface energy of 26 endings of 5 low-index faces that aren't polar, each in its smallest cell, at chemical potentials midway between those of the film's equilibria with its two neighbouring solids. In rev-vdW-DF2's tests of this slab with Cl, CO and an adatom, a finer k-mesh than the energies' moved an energy of adsorption by up to 0.03 eV (1.9%), a wider cell (where the site was the same) by 0.01 eV (0.7%), and more held layers by 0.05 eV (3.6%), where the percentages are of those energies' mean size. The film is taken to be this form of the crystal, though it may grow in another, or be amorphous.", "method": "Plane-wave PAW DFT in our DFT code. rev-vdW-DF2 made the structures and vibrations, from starts that learned potentials proposed, and r²SCAN+rVV10, optB88-vdW and RPBE are single points on those structures. optB88-vdW is close kin to rev-vdW-DF2, so their agreement shows little, and RPBE has no dispersion, so it binds large fragments too weakly. A star marks what is adsorbed. Each fragment is alone in its cell on a clean face, where a film that grows is crowded and rough. Energies are electronic, with no zero-point energy unless they say so. The slab is Al110Zr30, with its lowest 80 atoms held, in a cell of 2.45 nm² by 27.5 Å, with a dipole correction. Its k-mesh is 2×2 shifted for structures and 2×2 shifted for energies, which are extrapolated from a Gaussian smearing of 0.2 eV. Each energy had a search for lower electronic states. rev-vdW-DF2's also tested for a magnet, and the other methods have spin only where it found one. Wavenumbers are with the slab held still, so by the reduced mass the stretch of a bond to one of its atoms is too low, by up to about half where that atom is much the lighter. Reactants and products are each at their lowest found, and apart, from runs that aren't among those timed here. Free molecules and solids were relaxed in rev-vdW-DF2 too, in cells and meshes of their own, and each method has one cutoff for them and the slab. Atoms count as bonded within 1.22 times the sum of their covalent radii plus 0.1 Å, and hollows of different stacking aren't told apart.", "search": "The learned potential PET-MAD began 18 scans and 40 guesses with the bonds half made, and refined the lowest, which it also tried at 24 other places. Another learned potential climbed from 32 copies of the lowest tops. DFT tried 4 of the lowest paths, and a lower one may exist. Moves between sites and conformers are taken to be faster than the step. One calculator jumped between all these structures, which is the likely cause of any warning on its trajectory's energy.", "known_errors": ["Against 15 barriers of small molecules on Ru, Rh, Ir and NiAl, derived from measurements (three are those of functionals that match molecular beams, one of them RPBE), the mean absolute error was 0.41 eV (46% of the mean size) in rev-vdW-DF2, 0.50 (55%) in r²SCAN+rVV10, 0.35 (39%) in optB88-vdW and 0.16 (18%) in RPBE. On average rev-vdW-DF2 put the 7 from the gas 0.56 eV (77%) too low, the 5 splittings on the surface 0.29 eV (31%) too low and the 3 recombinations 0.28 eV (22%) too high. In rev-vdW-DF2, 29 differences between them of over 0.2 eV (0.87 on average) were 58% off, and 86% had the right sign. So rev-vdW-DF2 missed our pass mark (0.2 eV and 25%, with differences under 50% off and 85% right in sign). RPBE met it. Trends between faces are barely tested. No measured case had a halogen, a precursor or a large ligand, or was on Mo or a silicide.", "In all 26 whole reactions that were checked against tabulated enthalpies (of metal halides, carbonyls and RuO₄), all four methods put the way from the gaseous precursor to the film too far uphill, by a mean 1.6 to 1.9 eV a molecule (47% to 57% of the mean size). Their spread doesn't show this error, and how it's shared among the steps is unknown.", "A random 162 steps were searched again on PET-MAD alone, about three times as hard and from another seed. In rev-vdW-DF2 its top was over 0.1 eV lower (about 14% of a typical barrier) in 24, and that much higher in 11. Only 10 of the lower ones were converged saddles that lead to the products, and those were at most 0.5 eV lower.", "As a test of the program alone, VASP made r²SCAN+rVV10 single points on the same structures for 1099 steps of smaller fragments without spin. Its barriers differed from our DFT code's by a mean 0.004 eV (0.6% of their mean size), and by at most 0.03."], "outcome": "On the lowest proposed path DFT found no saddle, and its start relaxed straight to the products. The top is no stationary point: DFT relaxed it with its reacting coordinates held where PET-MAD's path was highest, and with springs on any other bond within the adsorbate that was about to part.", "reaction_energy_eV": {"rev-vdW-DF2": -0.22, "r²SCAN+rVV10": -0.14, "optB88-vdW": -0.21, "RPBE": -0.51, "range": "0.37 eV, 137% of their mean size (0.08 eV without RPBE)", "signs": "agree"}, "in_rev-vdW-DF2": {"apart": {"Al(CH3CH(CH2)CH3)2Br*": "Al to 3 Al and 1 Zr; Br to 1 Al; C to 1 Al", "Al(CH3CH(CH2)CH3)Br*": "Al to 4 Al and 1 Zr; Br to 1 Al", "CH3CH(CH2)CH3*": "C to 1 Al"}, "along_the_path": {"top": {"eV_against_the_top_on_the_structures_mesh": 0.0, "parting_Al1–C3_Å": 2.88, "bonded": "Al to 4 Al and 1 Zr; Br to 1 Al; C to 1 Al"}, "after": {"eV_against_the_top_on_the_structures_mesh": -0.01, "parting_Al1–C3_Å": 3.13, "bonded": "Al to 4 Al and 1 Zr; Br to 1 Al; C to 1 Al"}}, "at_the_top": {"bonds_to_the_slab_Å": {"Al1–Zr(s)": [2.8], "Al1–Al(s)": [2.94, 2.97, 2.98, 3.02], "Br2–Al(s)": [2.52], "C3–Al(s)": [2.05]}, "own_bonds_Å": {"Al1–Br2": 2.65, "C3–C6": 1.54, "C6–C8": 1.53, "C6–C12": 1.53, "Al1–C16": 1.99, "C16–C19": 1.54, "C19–C21": 1.53, "C19–C25": 1.53}, "bader_charge_e": -1.3, "bader_charges_e": {"Al1": 1.02, "Br2": -0.81, "C3": -0.67, "C6": 0.08, "C8": 0.02, "C12": 0.01, "C16": -0.66, "C19": 0.07, "C21": 0.01, "C25": 0.02}, "work_function_eV": {"clean": 4.21, "with_it": 4.24}, "d_band_centre_of_the_bonded_atoms_when_clean_eV": 1.24, "largest_move_of_a_slab_atom_Å": 0.35, "wavenumbers_cm-1": "27 35 37 51 52 70 76 88 97 107 115 128 134 165 185 223 239 241 246 277 293 342 362 373 393 418 523 592 594 636 796 807 887 891 927 931 935 938 1000 1003 1041 1051 1139 1142 1151 1155 1176 1198 1293 1298 1302 1306 1343 1345 1352 1363 1367 1380 1418 1418 1431 1433 1442 1444 1446 1448 2811 2845 2867 2883 2883 2904 2910 2916 2922 2929 2952 2965 2982 2983 2987 2990 2991 2995", "structure_Å": "Al1 0.00 0.00 1.32; Br2 -0.69 2.27 2.50; C3 -2.48 -1.28 2.04; H4 -2.16 -2.34 2.09; H5 -1.77 -0.74 2.71; C6 -3.87 -1.14 2.69; H7 -4.63 -1.51 1.96; C8 -3.99 -2.00 3.95; H9 -4.99 -1.92 4.40; H10 -3.81 -3.07 3.71; H11 -3.24 -1.70 4.70; C12 -4.19 0.32 3.01; H13 -3.49 0.72 3.76; H14 -4.09 0.97 2.12; H15 -5.22 0.44 3.39; C16 1.00 -0.64 2.93; H17 1.72 0.19 3.09; H18 0.34 -0.61 3.82; C19 1.76 -1.97 2.87; H20 2.19 -2.08 1.85; C21 0.83 -3.16 3.13; H22 0.41 -3.10 4.15; H23 1.36 -4.12 3.03; H24 -0.02 -3.18 2.43; C25 2.94 -1.99 3.84; H26 2.59 -1.87 4.88; H27 3.50 -2.94 3.77; H28 3.64 -1.17 3.63; Zr(s) -0.01 0.20 -1.47; Al(s) -0.13 2.71 0.08; Al(s) 2.32 1.27 -0.03; Al(s) 0.07 -2.48 -0.39; Al(s) -2.46 -0.94 0.02"}}, "notes": ["Whatever has over nine atoms other than H is in a wider cell than the rest. Each energy is taken against its own cell's clean slab.", "No barrier was sought between the gas and its adsorbed state.", "In rev-vdW-DF2, r²SCAN+rVV10, optB88-vdW, RPBE the top lies below the reactants or the products, so the barrier is at least the rise to the higher of those."], "run_times": ["a search for a fragment's poses with the learned potential PET-MAD (168 atoms): 1,541 s on 16 vCPUs (AMD EPYC).", "a search for a step's saddles with the learned potential PET-MAD (168 atoms): 1,583 s on 16 vCPUs (AMD EPYC).", "rev-vdW-DF2 search for a saddle and its ends in our DFT code, with the learned potential PET-MAD choosing the steps, 2 runs (168 atoms): 334 to 1,225 s each on 16 vCPUs (AMD EPYC).", "rev-vdW-DF2 relaxation of a slab in our DFT code (140 atoms): 65 s on 16 vCPUs (AMD EPYC).", "rev-vdW-DF2 single point on a slab in our DFT code, with a search for lower electronic states, 3 runs (140 to 168 atoms): 54 to 376 s each on 16 vCPUs (AMD EPYC).", "r²SCAN+rVV10 single point on a slab in our DFT code, with a search for lower electronic states, 2 runs (140 to 168 atoms): 318 to 424 s each on 16 vCPUs (Intel Xeon).", "optB88-vdW single point on a slab in our DFT code, with a search for lower electronic states, 2 runs (140 to 168 atoms): 77 to 87 s each on 16 vCPUs (AMD EPYC, Intel Xeon).", "RPBE single point on a slab in our DFT code, with a search for lower electronic states, 2 runs (140 to 168 atoms): 33 to 58 s each on 16 vCPUs (AMD EPYC).", "searches for saddles and their ends with a learned potential, and not DFT (168 atoms): 28 s on one shared H100.", "rev-vdW-DF2 force constants of an adsorbate by finite differences in our DFT code, 5 runs (168 atoms): 1,306 to 2,077 s each on 16 vCPUs (AMD EPYC, Intel Xeon)."]}